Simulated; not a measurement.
{"film": "amorphous SiOₓ with x = 1.5", "guest": "Mo", "charge": "0", "method": "Plane-wave PAW DFT in our DFT code, at Γ, in fixed periodic cells with one added atom of the guest. Many starts were proposed by a learned potential, and r²SCAN found every structure here, with a cutoff of 330 eV, coarse grids and a held total spin. Energies are single points at those structures, with a free spin and the program's search for lower electronic states, in r²SCAN, r²SCAN+rVV10 and PBEsol at 570 eV, and in HSE06 and DD-PBE0 at 510 eV. (The cutoffs are smooth, and the program's warnings quote their upper ends, 10% higher.) Another method may prefer another site, spin or path than r²SCAN's. DD-PBE0 is PBE0 with 1/ε∞ of exact exchange, here 0.39. A full shell with a wide gap was tested for a magnetic state only in r²SCAN. There is no spin–orbit coupling, and no thermal or zero-point term. A cell's highest filled and lowest empty Kohn–Sham levels are given where they lie at the guest, shifted for its images, which can put them outside the gap.", "cells": "The film is modelled by 5 periodic cells, with no surface, which were chosen from 12 for a low energy and a wide gap. Each was built from chosen groups, with no dangling bond, by Wooten, Winer and Weaire's bond switching on our own rough springs, at a chosen 2.2 g/cm³, so its chemistry is assumed, and a deposited film has more defects. The learned potential PET-MAD-S 1.6 then relaxed each, with or without a brief anneal, and kept whichever of 60 or more local disturbances lowered it, and r²SCAN+rVV10 relaxed it to zero stress. This record uses 2 of them.", "check_against_measurements": "This film and charge haven't been checked. In the method's main check, which it missed, singly charged ions' barriers in SiO₂ and As₂Se₃ were about a quarter too low. Six looser comparisons were from 56% too low to 31% too high, and four disputed or doubtful measurements were missed by factors of 2 to 9.", "known_errors": "Cells' barriers scatter by a median 21% of their mean. A missed chain leaves a barrier too high, and a missed site too low. Searched twice as hard from another seed, 11 barriers under 2.8 eV moved by a mean of 7% (37% at worst). Higher ones are usually too high: 11 moved by a mean of 12% (39% at worst), mostly downwards. The RPA, at r²SCAN's structures, differed from 113 full shells' barriers by a mean of 4%, and VASP's r²SCAN from 14 barriers by 1%. In cells four times as large, 9 barriers at charge +1 moved by a mean of 1.4%, and 3 other saddles weren't found again. Real films have rarer and deeper traps, and other defects, than a few small cells do.", "film_alone": {"atoms_in_a_cell": {"Si": 44, "O": 66}, "density_g_per_cm3": 2.22, "r²SCAN_permittivity_at_Γ_as_a_median_of_three_cells": {"static": 4.45, "optical": 2.58}, "gap_at_Γ_eV": {"r²SCAN": 3.25, "r²SCAN+rVV10": 3.2, "PBEsol": 2.83, "HSE06": 4.02, "DD-PBE0": 5.84}}, "definitions": "A cell's barrier is the highest top on the lowest chain of hops found that takes the guest from its lowest site to a site at least 10 Å away, and counts from the lowest site. The search, in r²SCAN, pulled the guest from the low sites in many directions, ran elastic bands between some of them, converged the saddles that mattered, and relaxed to both sides of each. The other methods were run only at the first site and r²SCAN's one or two highest tops, so they can miss their own highest. It's that atom's own barrier, with no field and no other defect. The charge is the whole cell's, and the barrier has no correction for its images. The film's strain energy is that of its atoms as they stand, with the guest taken away, over the untouched film. Its lasting change compares the last site with the first, each emptied and relaxed. Two of the film's atoms count as bonded up to 0.33 Å over their covalent radii's sum, unless both are Si, Ge, B or P and they share two or more N, O or C neighbours. A bond is listed as broken or made only if their distance also changes by over 0.5 Å, and a metal's contacts with metals, Si or Ge aren't listed.", "this_charge's_mean_energy_over_the_stablest_at_mid-gap_eV": {"r²SCAN": 0.0, "HSE06": 0.0}, "mean_barrier_eV": {"r²SCAN": 3.58, "r²SCAN+rVV10": 3.58, "PBEsol": 3.99, "HSE06": 3.7, "DD-PBE0": 3.7}, "methods_spread_percent_of_r²SCAN's": 11, "methods_agree_on_the_cells'_order": true, "rates": {"about": "log₁₀ of the rate a second of such a move, from each method's mean barrier, with an assumed prefactor of 10¹³ a second, no field, and the film and the charge unchanged. An error of 0.2 eV is 1.5 powers of ten at 400 °C.", "100 °C": {"r²SCAN": -35.4, "r²SCAN+rVV10": -35.4, "PBEsol": -40.9, "HSE06": -37.0, "DD-PBE0": -37.0, "r²SCAN's_slowest_and_fastest_cells": [-36.6, -34.1]}, "400 °C": {"r²SCAN": -13.8, "r²SCAN+rVV10": -13.8, "PBEsol": -16.9, "HSE06": -14.7, "DD-PBE0": -14.7, "r²SCAN's_slowest_and_fastest_cells": [-14.5, -13.1]}}, "by_cell": {"cell 1": {"search": "8 paths that a learned potential proposed, 307 pulls (100 of them drawing together atoms of the film that had lost a bond) and 12 bands met 195 sites and 34 converged saddles, in 15,696 force calls, of which the last 7,586 gained little or nothing.", "barrier_eV": {"r²SCAN+rVV10": 3.64, "PBEsol": 4.27, "HSE06": 3.94, "DD-PBE0": 3.98}, "r²SCAN": {"lowest_site": {"film's_bonds_changed": {"broken": {"Si–Si": 2}, "made": {"Si–O": 1}}, "neighbours_Å": "O 2.15, Si 2.23, Si 2.41, Si 2.44, Si 2.45, O 2.46", "cell's_moment_μB": 0, "highest_filled_level": {"over_the_film's_valence_edge_eV": 1.34, "share_on_the_guest": 0.52}, "lowest_empty_level": {"over_the_film's_valence_edge_eV": 3.22, "share_on_the_guest": 0.3}, "film's_strain_energy_eV": 5.15, "atoms_within_3.6_Å_of_the_guest_xyz": "O -2.01 0.72 0.26; Si 2.22 0.26 -0.05; Si 0.96 -2.21 -0.02; Si 0.78 2.30 0.31; Si 0.45 0.39 -2.37; O -0.65 -2.33 0.48; Si -2.05 1.86 -1.03; O -1.58 -0.19 2.63; O 2.55 1.98 0.41; Si -2.83 0.32 1.66; Si -0.21 2.60 -2.18; O -0.47 -0.54 -3.46; O 0.75 3.31 -1.00; O 1.88 -2.81 1.19"}, "highest_top": {"distance_from_the_lowest_site_Å": 6.9, "film's_bonds_changed_since_then": {"broken": {"Si–O": 3}, "made": {"Si–Si": 3}}, "neighbours_Å": "O 1.67, O 2.19, O 2.27, O 2.37", "cell's_moment_μB": 2.0, "guest's_Hirshfeld_moment_μB": 1.45, "highest_filled_level": {"over_the_film's_valence_edge_eV": 2.5, "share_on_the_guest": 0.42}, "film's_strain_energy_eV": 7.59, "atoms_within_3.6_Å_of_the_guest_xyz": "O -1.29 0.61 0.86; O 0.34 -1.97 0.87; O 1.43 1.28 -1.21; O 1.71 -1.22 -1.08; Si 1.95 -2.04 0.39; Si 2.34 0.07 -1.89; O 0.83 2.89 0.72; Si 1.75 2.77 -0.59; Si -0.69 -2.63 1.98; O -1.11 -1.52 3.04"}, "hops": [{"top_eV": 3.25, "neighbours_at_the_top_Å": "O 2.16, Si 2.28, Si 2.50, Si 2.53, Si 2.61, O 2.72", "next_site_eV": 2.07, "neighbours_there_Å": "O 1.99, O 2.10, Si 2.41, Si 2.51, Si 2.59", "guest_moves_Å": 1.0, "film's_largest_move_Å": 1.9, "lesser_sites_passed": 1}, {"top_eV": 2.94, "top_is": "the highest point of a pull or a band, as no saddle converged", "neighbours_at_the_top_Å": "O 1.81, O 2.12, O 2.34, Si 2.44", "next_site_eV": 1.6, "neighbours_there_Å": "O 1.66, O 2.21, Si 2.40, Si 2.43, O 2.61", "guest_moves_Å": 1.3, "film's_largest_move_Å": 1.5}, {"top_eV": 2.33, "neighbours_at_the_top_Å": "O 1.70, Si 2.36, O 2.39, O 2.44, Si 2.49, Si 2.84", "next_site_eV": 1.67, "neighbours_there_Å": "O 1.97, Si 2.18, O 2.30, Si 2.42, O 2.45, Si 2.47", "guest_moves_Å": 1.2, "film's_largest_move_Å": 2.1, "lesser_sites_passed": 2}, {"top_eV": 2.39, "neighbours_at_the_top_Å": "O 2.11, O 2.21, Si 2.27, O 2.29, Si 2.30, Si 2.48", "next_site_eV": 1.73, "neighbours_there_Å": "Si 2.24, O 2.34, Si 2.34, Si 2.43, O 2.52, O 2.79", "guest_moves_Å": 1.6, "film's_largest_move_Å": 1.3, "lesser_sites_passed": 1}, {"top_eV": 3.56, "top_is": "the highest point of a pull or a band, as no saddle converged", "neighbours_at_the_top_Å": "O 1.99, O 2.10, Si 2.27, Si 2.84", "next_site_eV": 1.0, "neighbours_there_Å": "O 1.65, O 2.25, Si 2.45, Si 2.54", "guest_moves_Å": 2.2, "film's_largest_move_Å": 2.3}, {"neighbours_at_the_top_Å": "O 1.67, O 2.19, O 2.27, O 2.37", "next_site_eV": 1.84, "neighbours_there_Å": "O 1.66, Si 2.45, Si 2.52, Si 2.55, Si 2.57, Si 2.60", "guest_moves_Å": 6.7, "film's_largest_move_Å": 6.2, "lesser_sites_passed": 6}], "film's_bonds_changed_at_the_end": {"broken": {"Si–Si": 3, "Si–O": 3}, "made": {"Si–Si": 4}}, "lasting_change_in_the_film_eV": -0.62}}, "cell 2": {"search": "12 paths that a learned potential proposed, 752 pulls (288 of them drawing together atoms of the film that had lost a bond) and 38 bands met 338 sites and 67 converged saddles, in 36,510 force calls, of which the last 4,125 gained little or nothing.", "barrier_eV": {"r²SCAN": 3.49, "r²SCAN+rVV10": 3.51, "PBEsol": 3.71, "HSE06": 3.46, "DD-PBE0": 3.42}, "r²SCAN": {"lowest_site": {"film's_bonds_changed": {"broken": {"Si–Si": 2}}, "neighbours_Å": "Si 2.25, Si 2.28, Si 2.32, O 2.34, Si 2.58", "cell's_moment_μB": 0, "highest_filled_level": {"over_the_film's_valence_edge_eV": 0.49, "share_on_the_guest": 0.51}, "lowest_empty_level": {"over_the_film's_valence_edge_eV": 2.56, "share_on_the_guest": 0.38}, "film's_strain_energy_eV": 3.83, "atoms_within_3.6_Å_of_the_guest_xyz": "Si 0.37 -2.00 -0.98; Si -1.14 0.32 -1.94; Si -0.07 -1.44 1.82; O 2.15 0.85 0.39; Si -2.53 -0.40 0.29; Si 2.05 -0.10 1.78; O -0.95 2.89 0.22; O -0.51 2.00 2.59; O -1.65 1.88 -2.22; O -0.75 -3.14 -1.19; O -3.01 -0.44 1.90; O 1.66 -2.72 -1.63"}, "highest_top": {"distance_from_the_lowest_site_Å": 7.5, "film's_bonds_changed_since_then": {"made": {"Si–Si": 2}}, "neighbours_Å": "O 2.17, Si 2.25, O 2.26, Si 2.28, Si 2.28", "cell's_moment_μB": 0.0, "guest's_Hirshfeld_moment_μB": 0.01, "highest_filled_level": {"over_the_film's_valence_edge_eV": 1.55, "share_on_the_guest": 0.61}, "lowest_empty_level": {"over_the_film's_valence_edge_eV": 2.67, "share_on_the_guest": 0.39}, "film's_strain_energy_eV": 2.62, "atoms_within_3.6_Å_of_the_guest_xyz": "O -0.07 1.16 1.83; Si -2.13 -0.22 -0.69; O 1.41 -1.37 -1.11; Si 0.30 -0.53 -2.20; Si -1.40 -0.01 1.80; O 1.06 0.69 -2.96; Si -0.83 -2.07 2.55; Si 2.48 -2.32 -0.30; Si 1.08 1.94 2.72; O 2.23 -2.40 1.29; O -3.33 0.91 -0.75; O -3.06 -1.51 -1.09"}, "hops": [{"top_eV": 2.87, "top_is": "the highest point of a pull or a band, as no saddle converged", "neighbours_at_the_top_Å": "O 2.15, O 2.23, Si 2.29, Si 2.41, Si 3.04", "next_site_eV": 2.17, "neighbours_there_Å": "O 1.86, O 2.17, Si 2.47, Si 2.49, Si 2.59", "guest_moves_Å": 1.1, "film's_largest_move_Å": 1.1, "lesser_sites_passed": 2}, {"top_eV": 2.91, "neighbours_at_the_top_Å": "O 1.84, Si 2.36, O 2.39, O 2.48", "next_site_eV": 2.71, "neighbours_there_Å": "O 1.92, Si 2.20, Si 2.40, O 2.51, O 2.68", "guest_moves_Å": 1.7, "film's_largest_move_Å": 0.7, "lesser_sites_passed": 1}, {"top_eV": 3.46, "neighbours_at_the_top_Å": "O 2.12, Si 2.27, Si 2.36, O 2.54, O 2.68, Si 2.81", "next_site_eV": 2.52, "neighbours_there_Å": "O 2.16, Si 2.33, Si 2.48, Si 2.57, Si 2.61", "guest_moves_Å": 1.8, "film's_largest_move_Å": 1.2, "lesser_sites_passed": 2}, {"top_eV": 3.14, "neighbours_at_the_top_Å": "O 2.25, Si 2.34, Si 2.35, O 2.55, O 2.64, Si 3.04", "next_site_eV": 1.54, "neighbours_there_Å": "Si 2.20, O 2.24, O 2.30, Si 2.40, Si 2.41", "guest_moves_Å": 3.1, "film's_largest_move_Å": 1.5, "lesser_sites_passed": 3}, {"top_eV": 3.49, "neighbours_at_the_top_Å": "O 2.17, Si 2.25, O 2.26, Si 2.28, Si 2.28", "next_site_eV": 2.48, "neighbours_there_Å": "O 2.22, Si 2.23, Si 2.31, Si 2.40", "guest_moves_Å": 3.3, "film's_largest_move_Å": 1.6, "lesser_sites_passed": 1}, {"top_eV": 3.08, "neighbours_at_the_top_Å": "Si 2.21, O 2.21, O 2.22, Si 2.29, Si 2.40", "next_site_eV": 2.81, "neighbours_there_Å": "O 1.65, O 2.17, Si 2.41, Si 2.50, O 2.56", "guest_moves_Å": 3.3, "film's_largest_move_Å": 3.3, "lesser_sites_passed": 6}], "film's_bonds_changed_at_the_end": {"broken": {"Si–Si": 1, "Si–O": 2}, "made": {"Si–Si": 3}}, "lasting_change_in_the_film_eV": -0.55}}}, "doubts": ["Some of these results are doubtful; see the notes after them."], "notes_on_the_results": {"doubts": ["At the highest top in cell 1, the state in r²SCAN, r²SCAN+rVV10, PBEsol, HSE06 and DD-PBE0 has a moment of about 2 μB, but the structure was found with 0.", "In cell 1 the single points put the barrier far from the search's own, so an electronic state probably differs.", "At the highest top in cell 2, the state in HSE06 and DD-PBE0 has a moment of about 2 μB, but the structure was found with 0."]}, "run_times": ["further relaxations at one charge, in r²SCAN at the searches' cutoff, in our DFT code, 2 runs (111 atoms): 2,100 to 3,986 s each on 16 vCPUs (Intel Xeon).", "a stretch of the search for hops, in r²SCAN at the searches' cutoff, in our DFT code, 4 runs (111 atoms): 3,386 to 8,880 s each on 16 vCPUs (AMD EPYC, Intel Xeon).", "searches for saddles and their ends with a learned potential, and not DFT, 4 runs (111 atoms): 430 to 605 s each on one shared H100.", "saddles from proposed paths, in r²SCAN at the searches' cutoff, in our DFT code, 2 runs (111 atoms): 7,897 to 8,781 s each on 16 vCPUs (Intel Xeon).", "a stretch of the search for hops, in r²SCAN at the searches' cutoff, in our DFT code, 4 runs (111 atoms): 411 to 1,776 s each on one H100.", "bands that could complete a lower chain, in r²SCAN at the searches' cutoff, in our DFT code, 3 runs (111 atoms): 62 to 91 s each on one H100.", "single points in r²SCAN, with the search for lower states, in our DFT code, 8 runs (110 to 111 atoms): 42 to 3,499 s each on 8 vCPUs (AMD EPYC, AMD EPYC 9755, Intel Xeon).", "single points in r²SCAN, then r²SCAN+rVV10, then PBEsol, with the search for lower states, in our DFT code, 6 runs (111 atoms): 230 to 1,159 s each on 8 vCPUs (AMD EPYC, AMD EPYC 9755, Intel Xeon, Intel Xeon 6975P-C).", "single points in HSE06, then DD-PBE0, with the search for lower states, in our DFT code, 6 runs (111 atoms): 29 to 89 s each on one H100.", "relaxations of the film with the guest taken out, in r²SCAN at the searches' cutoff, in our DFT code, 2 runs (110 atoms): 276 to 318 s each on 4 vCPUs (AMD EPYC, AMD EPYC 9755)."]}